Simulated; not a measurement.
{"formula": "InGa3P4", "space_group": "P-43m", "property": "point defect", "of": {"defect": "Mg on In's site"}, "method": {"name": "r²SCAN supercell at one k-point, searched from several starting structures in PBEsol, corrected for its size, and set against HSE06's band edges", "program": "VASP 6.6.1, with our DFT code for the band edges and the permittivity, and pydefect 0.10.1 for the correction", "known_error": "Twenty-four acceptors' levels were 0.26 eV from measured ones on average, and mostly too deep; formation energies were 0.5 eV off for Schottky and Frenkel pairs, nearly all in halides, and a like calculation of neutral oxygen vacancies was 0.8 eV off."}, "notes": ["Only the nearest neighbours are listed, so longer bonds may be left out.", "The remaining notes are on the crystal's structure and ground state.", "The gap in r²SCAN is typically 20 to 30% too narrow, by our tests."], "caution": "Some of these results are doubtful; see the notes after them.", "structure": {"cell": {"a": 5.566}, "sites": [["In", "1a", 0, 0, 0], ["Ga", "3c", 0, 0.5, 0.5], ["P", "4e", 0.2602, 0.2602, 0.2602]], "relaxed_in": "r²SCAN", "starting_structure": "an ordered model of a disordered alloy, made by putting other elements into a structure from the Materials Project or the Crystallography Open Database and relaxing it with the learned potential PET-OMat"}, "values": {"host_band_gap_eV": 2.04, "stable_charges": [0, -1], "transition_levels": [{"charges": "0/-1", "above_valence_band_eV": 0.06, "below_conduction_band_eV": 1.99, "kind": "shallow acceptor"}], "formation_energy_with_fermi_level_at_valence_band_top_eV": {"0": 1.3, "-1": 1.36}, "formation_energy_with_fermi_level_in_mid_gap_eV": 0.34, "growth_for_these_energies": {"favours_the_defect": "most", "chemical_potentials_from_elements_at_0_K_eV": {"Mg": -1.25, "In": -0.57}, "in_equilibrium_with": ["the phases into which the crystal would decompose, in its place", "solid GaP from the Materials Project", "solid Mg₃P₂ from the Materials Project", "solid MgP₄ from the Materials Project"]}}, "ground_state": {"method": "r²SCAN", "program": "our DFT code", "energy_above_hull_meV_per_atom": 25, "magnetic_order": "none"}, "repeats": [{"of": "the study of a defect", "report": ["With r²SCAN, our DFT code recomputed the charge states that are stable or nearly so, on VASP's structures, with its own PAW files and elemental energies. The conditions of growth, the permittivity and HSE06's shift of the band edges weren't recomputed. Our DFT code's orbitals weren't examined, so VASP's runs decide which states count, and which of them move with a band edge. VASP's values are in brackets. Counting from the valence-band top, it has (0/−1) shallow, about 0.058 eV from the valence-band top by a hydrogen-like model (shallow, about 0.058 eV from the valence-band top by a hydrogen-like model). The defect's formation energy in mid-gap is 0.35 eV (0.34 eV). A shallow level comes from our DFT code's own mass, but the search for a deeper state wasn't repeated.", "VASP finds no donor level, and the states that our DFT code repeated give none. A shallow level is a hydrogen-like estimate from our DFT code's own mass, and the search for a deeper state wasn't repeated."], "run_times": {"this_calculation": ["Our DFT code, r²SCAN single point, 2 runs (48 atoms, 1 k-point): 13 s and 14 s (charged cell) on 4 vCPUs (AMD EPYC).", "pydefect, finite-size charge corrections: 2 s on 4 vCPUs (Intel Xeon).", "Our DFT code, r²SCAN single point with band energies (8 atoms, 108 k-points, bands at 26 k-points): 8 s on 4 vCPUs (AMD EPYC).", "Together these used 2.5 vCPU-minutes."]}}], "notes_on_the_results": {"notes": ["Charges from +3 to −1 were calculated, in a supercell of 48 atoms whose images lie 9.6 Å apart. There, at one mean-value k-point, away from Γ, VASP relaxed 14 defect structures with PBEsol, and then, with r²SCAN, the best at each charge that the defect held. A relaxation stops, often at its first step in the second functional, once it is predicted to gain under 4 meV more in the first or 8 meV in the second, and that gain is counted. One that runs out of steps may have up to 50 meV left. The size correction (after Kumagai and Oba) uses a static permittivity of 11.9.", "Aligned by the mean electrostatic potential, HSE06's valence-band top lies 0.25 eV below r²SCAN's, and its conduction-band bottom 0.20 eV above r²SCAN's, whose gap is 1.59 eV with the supercell's settings. Unless it is said below, a deep level stays put while those edges move, so its depth changes by that edge's shift.", "The level (0/−1) is shallow: no deeper state of its hole was found by a search that began in PBEsol, and a hydrogen-like model with a calculated band mass of 0.6 free-electron masses binds it by roughly 0.058 eV.", "At a charge of −1, it has 4 P at 2.47 Å, where In had 4 P at 2.51 Å.", "These energies put the crystal 25 meV per atom above its competing phases of other formulas, which is within the functional's error, so it is taken as level with them, which narrows the chemical potentials' range or fixes them.", "With the Fermi level at the valence-band top, the formation energy is 4.46 eV at a charge of +3, 3.24 eV at +2 and 2.45 eV at +1. By these runs those charges are never stable, and in a larger cell the defect may not keep them.", "With the Fermi level less than 0.68 eV below the conduction-band bottom its energy is below zero, so it would form until it had pushed the Fermi level back."]}, "run_times": {"this_property": ["Our DFT code, r²SCAN single point (8 atoms, 54 k-points): 6 s on 4 vCPUs (AMD EPYC).", "Our DFT code, HSE06 single point with band energies (8 atoms, 54 k-points, bands at 1 k-point): 13 s on 16 vCPUs (AMD EPYC).", "Our DFT code, r²SCAN single point with band energies (8 atoms, 108 k-points, bands at 4 k-points): 6 s on 4 vCPUs (AMD EPYC).", "Our DFT code, r²SCAN DFPT Γ-point phonons, permittivity and Born charges with their ground state (8 atoms, 5×5×5 k-mesh, 7×7×7 k-mesh for the density and further k-points of its own for the field's response): 20 s on 16 vCPUs (AMD EPYC).", "pydefect, finite-size charge corrections, 15 runs: 2 to 3 s each on 4 vCPUs, summing to 36 s.", "Its runs, timed or not, include those on the perfect crystal, and any on an element, but not those behind its hull of competing phases."]}}